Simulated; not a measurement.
{"series": "The ions of Ir(EtCp)(C2H4)ₙ, in the gas", "what_changes": "the number of C2H4 ligands, n", "about": "These values are gathered from the members' own records, and the series may have further members that aren't given here. A pair of members is compared in the methods that have both. The methods disagree on it if two put it in opposite orders, each by more than any stated margin, and it's otherwise too close to tell if one is within that margin. Signs are counted likewise. A percentage is null where the mean size is within the margin. Agreement between methods doesn't show that they're right.", "quantities": [{"quantity": "the vertical ionisation energy, in eV", "methods_and_checks": ["Single points in PySCF, in a triple-zeta basis with diffuse functions (quadruple zeta for CCSD(T)), on ωB97X-D3(BJ) structures, with a shared spin–orbit shift and, unless the value is vertical, zero-point energy. A member may never have been made. The check that follows covers only the members that are marked as within it. On 24 measured vertical ionisation energies of transition metals' compounds (d⁰ and d¹⁰ halides and oxides, metallocenes and two carbonyls), ωB97M-V is off by a mean of 0.22 eV (2.3%), which passes the limit of 5% that was set beforehand, as do its trends."], "members": [{"member": "Ir(EtCp)", "ωB97M-V": 6.35, "PBE0-D3(BJ)": 6.37, "r²SCAN-D4": 6.43, "B2GP-PLYP-D3(BJ)": 6.31, "CCSD(T)": 6.36}, {"member": "Ir(EtCp)(C2H4)", "ωB97M-V": 7.01, "PBE0-D3(BJ)": 6.93, "r²SCAN-D4": 6.86, "B2GP-PLYP-D3(BJ)": 7.03}, {"member": "Ir(EtCp)(C2H4)2", "ωB97M-V": 7.41, "PBE0-D3(BJ)": 7.3, "r²SCAN-D4": 7.24, "B2GP-PLYP-D3(BJ)": 7.38}], "agreement": {"margin": 0.05, "all methods": {"on_each_member's_sign": {"agree": 3, "disagree": 0}, "on_each_pair's_order": {"agree": 3, "disagree": 0}}, "PBE0-D3(BJ) against ωB97M-V": {"on_each_member's_sign": {"agree": 3, "disagree": 0}, "on_each_pair's_order": {"agree": 3, "disagree": 0}, "mean_difference": -0.0567, "mean_absolute_difference_as_percent_of_the_mean_size": 1.0, "mean_absolute_difference_in_changes_between_members_as_percent_of_their_mean_size": 12.3}, "r²SCAN-D4 against ωB97M-V": {"on_each_member's_sign": {"agree": 3, "disagree": 0}, "on_each_pair's_order": {"agree": 3, "disagree": 0}, "mean_difference": -0.08, "mean_absolute_difference_as_percent_of_the_mean_size": 1.9, "mean_absolute_difference_in_changes_between_members_as_percent_of_their_mean_size": 23.6}, "B2GP-PLYP-D3(BJ) against ωB97M-V": {"on_each_member's_sign": {"agree": 3, "disagree": 0}, "on_each_pair's_order": {"agree": 3, "disagree": 0}, "mean_difference": -0.0167, "mean_absolute_difference_as_percent_of_the_mean_size": 0.4, "mean_absolute_difference_in_changes_between_members_as_percent_of_their_mean_size": 5.7}}}, {"quantity": "the adiabatic ionisation energy, in eV", "methods_and_checks": ["Single points in PySCF, in a triple-zeta basis with diffuse functions (quadruple zeta for CCSD(T)), on ωB97X-D3(BJ) structures, with a shared spin–orbit shift and, unless the value is vertical, zero-point energy. A member may never have been made. Each ion has the lowest form that any start reached. Other isomers weren't searched for, and may lie lower. The check that follows covers only the members that are marked as within it. On 23 measured adiabatic ionisation energies of transition metals' compounds (small oxides, carbonyls, Cp compounds and three monofluorides), ωB97M-V is off by a mean of 0.22 eV (2.9%), which passes the limit of 5% that was set beforehand, as do its trends."], "members": [{"member": "Ir(EtCp)", "ωB97M-V": 6.19, "PBE0-D3(BJ)": 6.23, "r²SCAN-D4": 6.38, "B2GP-PLYP-D3(BJ)": 6.15, "CCSD(T)": 6.25}, {"member": "Ir(EtCp)(C2H4)", "ωB97M-V": 6.66, "PBE0-D3(BJ)": 6.62, "r²SCAN-D4": 6.58, "B2GP-PLYP-D3(BJ)": 6.67}, {"member": "Ir(EtCp)(C2H4)2", "ωB97M-V": 6.83, "PBE0-D3(BJ)": 6.82, "r²SCAN-D4": 6.77, "B2GP-PLYP-D3(BJ)": 6.9}], "agreement": {"margin": 0.05, "all methods": {"on_each_member's_sign": {"agree": 3, "disagree": 0}, "on_each_pair's_order": {"agree": 3, "disagree": 0}}, "PBE0-D3(BJ) against ωB97M-V": {"on_each_member's_sign": {"agree": 3, "disagree": 0}, "on_each_pair's_order": {"agree": 3, "disagree": 0}, "mean_difference": -0.00333, "mean_absolute_difference_as_percent_of_the_mean_size": 0.5, "mean_absolute_difference_in_changes_between_members_as_percent_of_their_mean_size": 12.5}, "r²SCAN-D4 against ωB97M-V": {"on_each_member's_sign": {"agree": 3, "disagree": 0}, "on_each_pair's_order": {"agree": 3, "disagree": 0}, "mean_difference": 0.0167, "mean_absolute_difference_as_percent_of_the_mean_size": 1.7, "mean_absolute_difference_in_changes_between_members_as_percent_of_their_mean_size": 42.2}, "B2GP-PLYP-D3(BJ) against ωB97M-V": {"on_each_member's_sign": {"agree": 3, "disagree": 0}, "on_each_pair's_order": {"agree": 3, "disagree": 0}, "mean_difference": 0.0133, "mean_absolute_difference_as_percent_of_the_mean_size": 0.6, "mean_absolute_difference_in_changes_between_members_as_percent_of_their_mean_size": 17.2}}}, {"quantity": "the adiabatic electron affinity, in eV", "methods_and_checks": ["Single points in PySCF, in a triple-zeta basis with diffuse functions (quadruple zeta for CCSD(T)), on ωB97X-D3(BJ) structures, with a shared spin–orbit shift and, unless the value is vertical, zero-point energy. A member may never have been made. Each ion has the lowest form that any start reached. Other isomers weren't searched for, and may lie lower. The check that follows covers only the members that are marked as within it. On 36 measured adiabatic electron affinities of transition metals' compounds (mostly oxides and carbonyls, with only two halides), ωB97M-V is off by a mean of 0.20 eV (9.8%), which passes the limit of 12% that was set beforehand, as do its trends."], "members": [{"member": "Ir(EtCp)", "ωB97M-V": 1.07, "PBE0-D3(BJ)": 1.07, "r²SCAN-D4": 1.16, "B2GP-PLYP-D3(BJ)": 1.08, "CCSD(T)": 1.22}, {"member": "Ir(EtCp)(C2H4)", "ωB97M-V": 0.86, "PBE0-D3(BJ)": 0.8, "r²SCAN-D4": 0.86, "B2GP-PLYP-D3(BJ)": 0.79}, {"member": "Ir(EtCp)(C2H4)2", "note": "In ωB97M-V the anion lies above the neutral and a free electron, so it's at best metastable.", "ωB97M-V": -0.6, "PBE0-D3(BJ)": -0.54, "r²SCAN-D4": -0.37, "B2GP-PLYP-D3(BJ)": -0.57}], "agreement": {"margin": 0.05, "all methods": {"on_each_member's_sign": {"agree": 3, "disagree": 0}, "on_each_pair's_order": {"agree": 3, "disagree": 0}}, "PBE0-D3(BJ) against ωB97M-V": {"on_each_member's_sign": {"agree": 3, "disagree": 0}, "on_each_pair's_order": {"agree": 3, "disagree": 0}, "mean_difference": 0.0, "mean_absolute_difference_as_percent_of_the_mean_size": 4.7, "mean_absolute_difference_in_changes_between_members_as_percent_of_their_mean_size": 7.2}, "r²SCAN-D4 against ωB97M-V": {"on_each_member's_sign": {"agree": 3, "disagree": 0}, "on_each_pair's_order": {"agree": 3, "disagree": 0}, "mean_difference": 0.107, "mean_absolute_difference_as_percent_of_the_mean_size": 12.6, "mean_absolute_difference_in_changes_between_members_as_percent_of_their_mean_size": 13.8}, "B2GP-PLYP-D3(BJ) against ωB97M-V": {"on_each_member's_sign": {"agree": 3, "disagree": 0}, "on_each_pair's_order": {"agree": 3, "disagree": 0}, "mean_difference": -0.01, "mean_absolute_difference_as_percent_of_the_mean_size": 4.3, "mean_absolute_difference_in_changes_between_members_as_percent_of_their_mean_size": 6.0}}}, {"quantity": "the peak of the total cross section for ionisation by electrons, in Å²", "methods_and_checks": ["The binary-encounter-Bethe (BEB) model, on PySCF's Hartree–Fock orbitals with its threshold moved to DFT's ionisation energy, or on G₀W₀'s levels from ωB97X-D3(BJ). Both have core potentials beyond Ne. On 1 measured peak cross section of a transition metal's compound, BEB on Hartree–Fock's levels is off by 0.30 Å² (2.0%), but that is too few to judge."], "members": [{"member": "Ir(EtCp)", "BEB on Hartree–Fock's levels": 22.8, "BEB on G₀W₀'s levels": 27.5}, {"member": "Ir(EtCp)(C2H4)", "BEB on Hartree–Fock's levels": 27.6, "BEB on G₀W₀'s levels": 32.6}, {"member": "Ir(EtCp)(C2H4)2", "BEB on Hartree–Fock's levels": 32.5, "BEB on G₀W₀'s levels": 38.4}], "agreement": {"BEB on G₀W₀'s levels against BEB on Hartree–Fock's levels": {"on_each_member's_sign": {"agree": 3, "disagree": 0}, "on_each_pair's_order": {"agree": 3, "disagree": 0}, "mean_difference": 5.2, "mean_absolute_difference_as_percent_of_the_mean_size": 18.8, "mean_absolute_difference_in_changes_between_members_as_percent_of_their_mean_size": 12.4}}}, {"quantity": "the mean static electronic polarisability, in Å³", "methods_and_checks": ["ωB97M-V without its VV10 term, in PySCF, with all electrons in x2c-TZVPPall and diffuse functions. The polarisability is the electronic part alone, from the dipole in small static fields. The check that follows covers only the members that are marked as within it. On 16 measured polarisabilities (of hydrides, halides, three metallocenes and OsO4), ωB97M-V is off by a mean of 0.31 Å³ (3.6%), which passes the limit of 6% that was set beforehand, as do its trends."], "members": [{"member": "Ir(EtCp)", "ωB97M-V": 19.2}, {"member": "Ir(EtCp)(C2H4)", "ωB97M-V": 20.3}, {"member": "Ir(EtCp)(C2H4)2", "ωB97M-V": 23.6}]}]}